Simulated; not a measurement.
{"formula": "Zr5Ge3", "space_group": "P6_3/mcm", "property": "a calculation that gave no result", "of": {"calculation": "a search for hops in a learned potential", "settings": {"ion": "Zr", "by": "vacancy"}}, "method": {"name": "a search for hops in a learned potential, for the crystal as relaxed in r²SCAN", "program": "UPET 0.3.1, and the DFT code"}, "structure": {"cell": {"a": 8.081, "c": 5.617}, "sites": [["Zr", "4d", "1/3", "2/3", 0], ["Zr", "6g", 0.2544, 0, 0.25], ["Ge", "6g", 0.6125, 0, 0.25]], "relaxed_in": "r²SCAN", "starting_structure": "a calculated one from the Materials Project"}, "ground_state": {"method": "r²SCAN", "program": "dft", "energy_above_hull_meV_per_atom": 0, "magnetic_order": "none"}, "notes_on_the_results": {"notes": ["No barrier is given for Zr by vacancies in all three directions, since the lowest path that was found between Zr's own sites needs a hop of 3.37 Å, while Ge's lie 2.76 Å from them, so that a cycle of jumps through those, which isn't tried, may be lower. So DFT had no sound path to calculate. The search ran in the learned potential PET-MAD, in a supercell of 48 atoms that repeats every 9.8 Å, with the crystal's lattice held. The vacancy and its saddles were then relaxed again in a cell of 288 atoms (17.1 Å), whose energies are given. The vacancy is lowest at Zr1. It is 0.82 eV higher at Zr2. Energies are counted from the vacancy's lowest form. The vacancy's lowest hops are one from Zr1 to Zr1, of 2.81 Å along c, with its saddle at 1.34 eV; one from Zr2 to Zr2, of 3.56 Å along ⟨1 −1 0⟩, at 2.90 eV; one from Zr1 to Zr2, of 3.37 Å, at 2.90 eV; one from Zr2 to Zr2, of 3.48 Å along ⟨102⟩, at 2.93 eV. Of 6 candidate hops, 4 were followed to a saddle. The search dropped 1 of the 6 beforehand, for lying over about 5 eV halfway or for sliding to another resting place. As the potential relaxes them, without DFT, the hops that it followed to a saddle cross the crystal in all three directions at 2.90 eV, which fails a check and may be far off. That figure doesn't count as a value. Every barrier, place, length and energy here, but the perfect crystal's, comes from structures that the learned potential relaxed and DFT didn't. In the supercell the potential has 1.36 eV for the saddle that limits its own easiest path, and on the same structures, with no atom moved, a second potential, PET-OMat, has 1.64 eV."]}, "run_times": {"this_calculation": ["The learned potential PET-MAD, relaxations and nudged elastic bands for a vacancy's hops, then single points of the smaller cell in PET-OMat (47 atoms, at least 4 paths, minima and saddles relaxed again with 287 atoms): 2.0 min on 16 vCPUs (Intel Xeon)."]}}